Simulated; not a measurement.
{"formula": "NaMnInBr4", "space_group": "P2_1/m", "property": "refractive index and optical absorption", "method": {"name": "r²SCAN+U+rVV10 by independent particles, moved to HSE06's gap, without excitons, local fields, phonons or spin–orbit coupling", "program": "dft", "known_error": "We have no test on magnets, and in our tests on 54 other crystals with direct gaps over 1.2 eV, it missed the refractive index measured below the gap by 3% on average."}, "notes": ["In a magnet one shift for all transitions is crude, and those within an ion's own shell, which colour many such crystals, are missing.", "Spin–orbit coupling, which is left out, may change the gap and this spectrum.", "The onsets share the error of HSE06's gap. We have no test on such magnets, and in our tests on 44 magnetic insulators of 3d metals HSE06 missed the measured gap by 0.7 eV on average.", "The remaining notes are on the crystal's structure and ground state.", "In our tests on five chlorides and bromides, the gap in r²SCAN with a U was up to 1.5 eV too narrow.", "r²SCAN+U+rVV10 can choose the wrong magnetic order, or give one to a crystal that really has none."], "values": {"refractive_index_at_long_wavelengths": 1.96, "electronic_permittivity": 3.85, "refractive_index_at_589_nm": 2.04, "refractive_index_at_589_nm_by_polarisation": {"along b": 1.98, "at 5° from a": 2.03, "nearly perpendicular to the ab plane": 2.1}, "birefringence_at_long_wavelengths": 0.096, "birefringence_at_589_nm": 0.113, "abbe_number": 17, "onset_of_direct_absorption_at_1_per_μm_eV": 3.99, "onset_above_band_gap_eV": 0.19, "onset_of_direct_absorption_at_10_per_μm_eV": 4.2, "direct_absorption_at_589_nm_per_μm": 0, "efficiency_of_an_ideal_solar_cell_0.5_μm_thick_by_direct_absorption_percent": 0.0}, "structure": {"cell": {"a": 7.051, "b": 7.345, "c": 8.708, "beta": 107.26}, "sites": [["Na", "2e", 0.2243, 0.25, 0.0605], ["Mn", "2e", 0.7666, 0.25, 0.1799], ["In", "2e", 0.229, 0.25, 0.5551], ["Br", "2e", 0.5364, 0.25, 0.9007], ["Br", "2e", 0.5729, 0.25, 0.3769], ["Br", "4f", -0.0117, 0.0076, 0.774]], "relaxed_in": "r²SCAN+U+rVV10 (U = 1.7 eV on Mn)", "starting_structure": "a calculated one from the Alexandria database"}, "ground_state": {"method": "r²SCAN+U+rVV10", "program": "dft", "energy_above_hull_meV_per_atom": 75, "magnetic_order": "antiferromagnetic"}, "notes_on_the_results": {"notes": ["Every transition is moved up by 0.48 eV, which makes the least direct gap 3.98 eV, as in HSE06. The band gap in HSE06 is 3.80 eV, and without phonons nothing is absorbed between the two.", "The transition across r²SCAN+U+rVV10's least direct gap is allowed: its Kane energy 2|p|²/m is 1.94 eV, as a mean over polarisations.", "Some polarisation reaches 1 per μm at 3.98 eV, and at 4.17 eV all of them do, a spread of 0.19 eV. The first polarisation lies perpendicular to the ab plane and the last along b, 90° apart.", "Up to 11 eV, the mean ε₂, smoothed by 0.1 eV, has a peak of 6.3 at 5.9 eV."]}, "run_times": {"this_property": ["HSE06 single point with band energies (28 atoms, 9 k-points, bands at 10 k-points, spin-polarised): 87 s on 32 vCPUs (Intel Xeon).", "r²SCAN+U+rVV10 single point with independent-particle optics (28 atoms, 48 k-points, 24-point k-mesh for the optics, 300 bands, k·p interpolation between the k-points, spin-polarised): 4.7 min on 16 vCPUs (Intel Xeon).", "r²SCAN+U+rVV10 single point with independent-particle optics (28 atoms, 48 k-points, 1 k-point for the optics, 92 empty bands, spin-polarised): 2.0 min on 16 vCPUs (Intel Xeon).", "Together these used 2.6 vCPU-hours."]}}